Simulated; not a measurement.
{"formula": "Sr6Bi3O", "space_group": "Cmc2_1", "property": "Bader charges", "method": {"name": "r²SCAN+rVV10, with Bader's analysis of the density", "program": "our DFT code", "known_error": "In our tests on over 100 crystals, our DFT code's and VASP's mean charges of an element differed by 0.01 e in the median, and by about 0.3 e at most, in perchlorates, where our DFT code's match a calculation with all the electrons."}, "notes": ["Sites are numbered by element in the order of the structure's list, and are given only where an element's atoms differ by 0.05 e or more.", "A Bader charge is not an oxidation state: in a salt it's usually smaller, and in an alloy it also counts how the atoms share the space.", "Our own script averages the atoms' charges, and gives any maximum of the density on a bond between two like atoms of a non-metal or metalloid to those atoms.", "Electrons between the atoms, as in an electride, count as an atom's unless the density has a maximum there.", "The values leave out spin–orbit coupling."], "structure": {"cell": {"a": 12.804, "b": 15.92, "c": 7.674}, "sites": [["Sr", "4a", 0, 0.052, 0], ["Sr", "4a", 0, 0.2162, 0.4246], ["Sr", "8b", 0.1457, 0.2583, 0.9784], ["Sr", "8b", 0.1576, 0.4828, 0.4338], ["Bi", "4a", 0, 0.3809, 0.7122], ["Bi", "8b", 0.1777, 0.1062, 0.6637], ["O", "4a", 0, 0.1911, 0.1171]], "relaxed_in": "r²SCAN+rVV10", "starting_structure": "a calculated one from the Alexandria database"}, "values": {"mean_charges_e": {"Sr": 1.36, "Bi": -2.19, "O": -1.59}, "charges_of_unlike_sites_e": {"Sr1": 1.4, "Sr2": 1.38, "Sr3": 1.38, "Sr4": 1.31, "Bi1": -2.26, "Bi2": -2.15}, "mean_basin_volumes_Å3": {"Sr": 25.0, "Bi": 72.4, "O": 23.9}}, "ground_state": {"method": "r²SCAN+rVV10", "program": "our DFT code", "energy_above_hull_meV_per_atom": 147, "magnetic_order": "none"}, "run_times": {"this_property": ["Our DFT code, r²SCAN+rVV10 single point with Bader charges (20 atoms, 120 k-points): 50 s on 16 vCPUs (AMD EPYC)."]}}